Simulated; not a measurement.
{"formula": "K2MoH7", "space_group": "C2/c", "property": "relaxed structure and formation energy", "method": {"name": "r²SCAN", "program": "dft", "known_error": "On compounds other than oxides and halides in our tests, it missed measured formation enthalpies by 0.06 eV per atom and volumes by 1.6% on average. Its competing phases and elements may have used any of our builds. Put on one zero, their energies agreed within 0.13 meV per atom in nine of ten, but about one magnetic run in fifty ended in another state."}, "notes": ["A learned potential took the relaxation's first steps, and DFT finished it. No distortion of lower symmetry was looked for, except any that an order of spins or orbitals brings, so the crystal may be unstable against one.", "The hull is built from a list of measured and predicted phases of these elements, in the same method. Most of those were relaxed by a learned potential and then loosely by DFT, which in a few left the potential's cell as it was.", "In our tests the cohesive energies of 22 transition metals missed by 0.4 eV per atom on average, and a compound carries its elements' errors in proportion.", "The formation energy leaves out zero-point energy, which matters with so much hydrogen.", "A label such as H1 counts that element's sites, in the structure's order.", "The formation energy is relative to bcc K, bcc Mo and H₂ molecules.", "Our list of phases has no other structure of this formula, so none was compared.", "r²SCAN can choose the wrong magnetic order, or give one to a crystal that really has none."], "caution": "Some of these results are doubtful; see the notes after them.", "values": {"formation_energy_eV_per_atom": -0.206, "energy_above_hull_meV_per_atom": 4, "cohesive_energy_eV_per_atom": 2.57, "band_gap_eV": 0.92, "gap_is_direct": false, "least_direct_gap_eV": 2.43, "density_g_per_cm3": 2.74, "volume_Å3_per_atom": 10.99, "magnetic_order": "ferromagnetic", "kind_of_order_is_decided_in_this_method": false, "net_moment_μB_per_formula_unit": 1.0, "dimensions_of_bonding": 3, "is_polar": false, "nearest_neighbours_Å": {"Mo–H": 1.76, "H–H": 1.8, "K–H": 2.57}, "neighbours": {"K": "11 H at 2.57 to 2.99 Å", "Mo": "9 H at 1.76 to 1.91 Å", "H1": "1 Mo at 1.77 Å and 4 K (2 at 2.74 and 2 at 2.78 Å)", "H2": "1 H at 1.80 Å, 2 Mo at 1.88 and 1.91 Å and 2 K at 2.62 and 2.96 Å", "H3": "1 Mo at 1.77 Å and 3 K (1 at 2.57, 1 at 2.63 and 1 at 2.89 Å)", "H4": "1 Mo at 1.76 Å and 3 K (1 at 2.59, 1 at 2.64 and 1 at 2.85 Å)"}, "shortest_distances_of_other_pairs_Å": {"Mo–Mo": 3.34, "K–K": 3.34, "K–Mo": 3.8}, "lowest_mixture_of_other_formulas": [{"formula": "K3MoH8", "space_group": "I-42m", "share_of_atoms": 0.8, "formation_energy_eV_per_atom": -0.262, "structure_is_from": "Alexandria"}, {"formula": "H2", "share_of_atoms": 0.125}, {"formula": "Mo4H5", "space_group": "P-3m1", "share_of_atoms": 0.075, "formation_energy_eV_per_atom": 0.0, "structure_is_from": "our own calculations"}], "energy_above_that_mixture_meV_per_atom": 4}, "structure": {"cell": {"a": 12.434, "b": 6.228, "c": 6.661, "beta": 121.55}, "sites": [["K", "8f", 0.1699, 0.022, 0.1459], ["Mo", "4e", 0, 0.4844, 0.25], ["H", "4e", 0, 0.2005, 0.25], ["H", "8f", 0.0614, 0.4004, 0.0513], ["H", "8f", 0.1027, 0.2967, 0.8012], ["H", "8f", 0.1537, 0.3807, 0.4282]], "relaxed_in": "r²SCAN", "before_relaxation": {"source": "a calculated one from the Alexandria database", "space_group": "C2/c", "cell": {"a": 12.402, "b": 6.209, "c": 6.662, "beta": 121.75}, "sites": [["K", "8f", 0.1697, 0.0196, 0.1454], ["Mo", "4e", 0, 0.4837, 0.25], ["H", "4e", 0, 0.1979, 0.25], ["H", "8f", 0.0624, 0.3989, 0.0522], ["H", "8f", 0.104, 0.2964, 0.8032], ["H", "8f", 0.1551, 0.3787, 0.4301]]}}, "notes_on_the_results": {"notes": ["Through its 9 H, Mo shares edges with 2 Mo. That count leaves out K.", "The magnetic order is undecided, since the lowest states are too close to rank with confidence.", "The band gap runs from the top of the valence bands at Γ in the majority spin to the bottom of the conduction bands at the zone-boundary point k = (0.5, 0.5, −0.5) in the other. The least direct gap within one spin lies at a point near k = (0, 0.34, 0). Here k is in the reciprocal axes of the conventional cell.", "Without a U, the gap in r²SCAN of a compound with moments on an open d shell can be several times too narrow."]}, "run_times": {"relaxation_and_ground_state": ["The learned potential PET-MAD, first guess at the structure, which DFT may not use (20 atoms): 13 s on 4 vCPUs (AMD EPYC).", "r²SCAN single point, 4 runs (20 atoms): from 10 s (60 k-points, light settings) to 15 s (60 k-points, spin-polarised, light settings) on 4 vCPUs, summing to 53 s.", "r²SCAN single point, 15 runs (spin-polarised): from 6 s (20 atoms, 4×4×4 k-mesh, light settings) to 36 s (40 atoms, 108 k-points) on 16 vCPUs, summing to 3.0 min.", "r²SCAN relaxation (20 atoms, 96 k-points, spin-polarised, 7 steps): 14 s on 16 vCPUs (AMD EPYC).", "r²SCAN single point (20 atoms, 60 k-points, spin-polarised, light settings): 53 s on 4 vCPUs (Intel Xeon).", "r²SCAN single point with band energies, 2 runs (20 atoms, 6×6×6 k-mesh, spin-polarised): 16 s (bands at 60 k-points) and 20 s (bands at 187 k-points) on 16 vCPUs (AMD EPYC).", "Together these used 69 vCPU-minutes."]}}